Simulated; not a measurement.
{"formula": "Li2Te", "space_group": "Fm-3m", "property": "relaxed structure and ground state", "method": {"name": "r²SCAN", "program": "VASP 6.6.1", "in_general": "The crystal is relaxed with density functional theory in VASP, a plane-wave PAW code, using r²SCAN, a meta-GGA functional, with spin. DFT starts from a learned potential's guess (PET-MAD or PET-OMat) where that lies near the starting structure, and from the starting structure too where the guess goes far. A few collinear magnetic orders are tried wherever a moment survives, and the relaxation keeps the starting symmetry unless such an order lowers it. All this is at 0 K, for perfectly ordered crystals, without zero-point energy, spin–orbit coupling, a Hubbard U or long-range dispersion forces. VASP gives the energies, forces and stresses, and our own optimiser moves the atoms and the cell, with the stress corrected for the finite cutoff.", "caveats": ["Spin–orbit coupling, which is left out, may narrow this gap. In our tests on 257 tellurides, pooled over methods from PBE and r²SCAN to hybrids and G₀W₀, it took 0.2 eV off the gap in the median, and up to 0.6."]}, "structure": {"cell": {"a": 6.531}, "sites": [["Li", "8c", 0.25, 0.25, 0.25], ["Te", "4a", 0, 0, 0]], "relaxed_in": "r²SCAN", "starting_structure": "a measured one from the Crystallography Open Database", "before_relaxation": {"space_group": "Fm-3m", "cell": {"a": 6.504}, "sites": [["Li", "8c", 0.25, 0.25, 0.25], ["Te", "4a", 0, 0, 0]]}}, "values": {"volume_Å3_per_atom": 23.21, "density_g_per_cm3": 3.37, "formation_energy_eV_per_atom": -1.196, "cohesive_energy_eV_per_atom": 3.0, "band_gap_eV": 2.94, "least_direct_gap_eV": 3.79, "magnetic_order": "none"}, "measured": ["Measured at an unlisted temperature: a = 6.504 Å (Zintl et al., Zeitschrift für Elektrochemie und angewandte physikalische Chemie 40, 588, 1934; COD 1010875). Cells that old were often given in kX units, and so may be 0.2% too short. The relaxed volume is 1.2% larger."], "notes_on_the_results": {"notes": ["Relaxed Li₂Te: space group Fm-3m, 3 atoms in the primitive cell, 23.21 Å³ per atom, 3.37 g/cm³", "Neighbours: Li has 4 Te at 2.83 Å [LiTe₄ tetrahedron]. Te has 8 Li at 2.83 Å [TeLi₈ cube]. The shortest Li–Li distance is 3.27 Å.", "Formation energy: −1.196 eV per atom, from bcc Li (space group Im-3m) and trigonal Te (space group P3_121).", "Cohesive energy: 3.00 eV per atom, from free atoms. The elements' own are Li 1.58, Te 2.27. These all leave out spin–orbit coupling, which usually lowers a free atom's energy more than a bound one's, and so would probably lower the crystal's cohesive energy by up to about 0.09 eV per atom.", "Magnetism: no moments survive from a start with parallel spins.", "Band gap (r²SCAN): 2.94 eV, indirect, from Γ to X. The least direct gap is 3.79 eV, at Γ. Spin–orbit coupling, which is left out, may narrow this gap. In our tests on 257 tellurides, pooled over methods from PBE and r²SCAN to hybrids and G₀W₀, it took 0.2 eV off the gap in the median, and up to 0.6."]}, "run_times": {"this_calculation": ["VASP, r²SCAN single point, 2 runs (3 atoms): 69 s (4×4×4 k-mesh, spin-polarised, light settings) and 69 s (7×7×7 k-mesh) on 4 vCPUs (AMD EPYC).", "The learned potential PET-OMat, finite-difference Hessian to precondition DFT's relaxation (3 atoms): 8 s on 4 vCPUs (AMD EPYC).", "VASP, r²SCAN relaxation (3 atoms, 4×4×4 k-mesh, 3 steps): 2.0 min on 4 vCPUs (AMD EPYC).", "VASP, r²SCAN single point with band energies (3 atoms, 5×5×5 k-mesh, bands at 65 k-points): 1.7 min on 4 vCPUs (AMD EPYC).", "Together these used 24 vCPU-minutes."]}}